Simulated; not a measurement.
{"formula": "Sr3Y2BiCu3FeO12", "space_group": "Amm2", "property": "band gap and magnetic moments under pressure", "method": {"name": "r²SCAN+U (U = 2.5 eV on Fe), from cells of slightly less and more volume with the shape and atoms relaxed, at 0 K", "program": "dft", "known_error": "In our tests of r²SCAN on nine mostly stiff crystals without moments, the gap's dE/d ln V was on average 1.0 eV from the measured one and its dE/dP 7 meV per GPa, though a soft crystal's error per GPa can be many times that, and those tests say nothing of a magnet's slopes."}, "notes": ["The slopes leave out spin–orbit coupling, which can change them.", "The remaining notes are on the crystal's structure and ground state.", "r²SCAN binds monovalent Cu in oxides too weakly against divalent Cu and the metal, by about 0.1 eV for each Cu atom in our test against measurement. So it makes Cu₂O unstable against CuO and Cu, though the real one is stable.", "r²SCAN+U can choose the wrong magnetic order, or give one to a crystal that really has none."], "caution": "Some of these results are doubtful; see the notes after them.", "structure": {"cell": {"a": 5.373, "b": 5.373, "c": 19.815}, "sites": [["Sr", "2a", 0, 0, 0], ["Sr", "2a", 0, 0, 0.3564], ["Sr", "2b", 0.5, 0, 0.5007], ["Y", "2a", 0, 0, 0.1806], ["Y", "2b", 0.5, 0, 0.6837], ["Bi", "2b", 0.5, 0, 0.8691], ["Cu", "2a", 0, 0, 0.7646], ["Cu", "2b", 0.5, 0, 0.0985], ["Cu", "2b", 0.5, 0, 0.2643], ["Fe", "2a", 0, 0, 0.583], ["O", "2a", 0, 0, 0.4876], ["O", "2a", 0, 0, 0.8782], ["O", "2b", 0.5, 0, 0.3784], ["O", "2b", 0.5, 0, 0.9748], ["O", "8f", 0.2476, 0.2478, 0.2502], ["O", "8f", 0.2489, 0.2484, 0.605]], "relaxed_in": "r²SCAN+U (U = 2.5 eV on Fe)", "starting_structure": "a calculated one from the Materials Project"}, "values": {"gap_slope_with_pressure_meV_per_GPa": 0.0, "gap_slope_with_log_volume_eV": 0.0, "least_direct_gap_slope_with_log_volume_eV": null, "log_moment_slope_with_log_volume": 0.13, "hydrostatic_bulk_modulus_GPa": 125}, "ground_state": {"method": "r²SCAN+U", "program": "dft", "energy_above_hull_meV_per_atom": 45, "band_gap_eV": 0.34, "band_gap_with_spin_orbit_eV": 0.29, "magnetic_order": "ferrimagnetic", "kind_of_order_is_decided_in_this_method": false}, "notes_on_the_results": {"notes": ["With 1% less and more volume (steps of 0.01 in ln V), and the shape and atoms relaxed, in the same magnetic order, the pressure changes by +1.29 and −1.22 GPa, which is a bulk modulus of 125 GPa. Each 1% of volume changes a by 0.23%, b by 0.23% and c by 0.55%.", "The r²SCAN+U gap changes by +1 meV when squeezed and by +1 meV when stretched, so dE/d ln V is 0.00 eV and dE/dP is 0.0 meV per GPa. The two sides differ, so that slope is rough.", "The least direct gap is given no slope, since the cell folds the bands of a smaller one.", "The integral of the spin density's size, which is 0.31 μB per atom, changes by −0.13% when squeezed and by +0.12% when stretched, so d ln m/d ln V is 0.13. The net moment doesn't change.", "A small strain leads to a lower energy, so the structure may be unstable, and these results are for it with its symmetry kept.", "A slope of under 1 eV in the volume is within the method's error, so even its sign is unsure.", "The remaining notes are on the crystal's structure and ground state.", "The magnetic order is undecided, since the lowest states are too close to rank with confidence.", "The crystal has moments on Cu, which has no U, and in our tests on such compounds the gap in r²SCAN+U was typically a third of HSE06's."]}, "run_times": {"this_property": ["r²SCAN+U relaxation in a fixed cell, 6 runs (22 atoms, 189 k-points, spin-polarised): from 53 s (1 step) to 2.3 min (5 steps) on 16 vCPUs, summing to 9.8 min.", "r²SCAN+U single point with band energies, 3 runs (22 atoms, 189 k-points, bands at 37 k-points, spin-polarised): 49 to 68 s each on 16 vCPUs (Intel Xeon), summing to 3.0 min.", "Together these used 3.4 vCPU-hours."]}}